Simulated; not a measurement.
{"formula": "ScCrF5", "space_group": "P2_1/c", "property": "magnetic ordering temperature, exchange couplings and magnons", "method": {"name": "r²SCAN+U (U = 1 eV on Cr) fit to collinear orders' energies, with a classical Monte Carlo", "program": "The DFT code and UppASD 6.0.2", "known_error": "On oxides and fluorides with a U it was mostly too low, and came within a quarter of the measured ordering temperature for 7 of 9 in our first test but only 1 of 11 in a second, where it gave 0.1 to 2 times the measured one, and it was far too high for a ferromagnetic iodide."}, "notes": ["These values belong to the calculated collinear order, which may well not be the real one, and another order would have others.", "The couplings are from the energies of collinear orders, with the relaxed crystal held. 20 runs were made, in cells of up to 56 atoms. The k-meshes have 12 to 24 points.", "The model leaves out anisotropy, which can hold a collinear order against a small gain.", "The Curie–Weiss temperature is much rougher than an ordering temperature, and can have the wrong sign where couplings compete.", "A coupling's neighbours are the number of such pairs that an atom of its first site has, on average.", "With the same couplings, quantum spins S would have mean-field and Curie–Weiss temperatures (S + 1)/S times as large as these classical ones.", "With a U the couplings and magnons may still be too strong. Classical spins order too low, which can hide that in the temperature.", "The remaining notes are on the crystal's structure and ground state.", "In our tests on five chlorides and bromides, the gap in r²SCAN with a U was up to 1.5 eV too narrow. We have tested no fluoride, whose gap may be several eV too narrow.", "r²SCAN+U can choose the wrong magnetic order, or give one to a crystal that really has none."], "caution": "Some of these results are doubtful; see the notes after them.", "values": {"curie_temperature_K": null, "mean_field_temperature_K": null, "curie_weiss_temperature_K": 12, "model_keeps_the_order": false, "magnon_bandwidth_meV": null, "mean_spins_with_what_they_induce_μB": {"Cr": 4.0}, "chief_couplings": [{"pair": "Cr–Cr", "distance_Å": 3.56, "neighbours": 1, "J_meV": 2.61}, {"pair": "Cr–Cr", "distance_Å": 4.4, "neighbours": 1, "J_meV": 0.44}, {"pair": "Cr–Cr", "distance_Å": 5.01, "neighbours": 2, "J_meV": -0.06}, {"pair": "Cr–Cr", "distance_Å": 7.32, "neighbours": 2, "J_meV": 0.06}]}, "structure": {"cell": {"a": 5.433, "b": 9.986, "c": 7.954, "beta": 105.61}, "sites": [["Sc", "4e", 0.0766, 0.2439, 0.363], ["Cr", "4e", 0.4978, 0.5035, 0.7231], ["F", "4e", 0.106, 0.2163, 0.6184], ["F", "4e", 0.1909, 0.605, 0.2156], ["F", "4e", 0.1932, 0.6167, 0.6617], ["F", "4e", 0.3505, 0.1046, 0.3789], ["F", "4e", 0.3527, 0.1116, 0.937]], "relaxed_in": "r²SCAN+U (U = 1 eV on Cr)", "starting_structure": "a calculated one from the Alexandria database"}, "ground_state": {"method": "r²SCAN+U", "program": "dft", "energy_above_hull_meV_per_atom": 24, "magnetic_order": "ferromagnetic", "kind_of_order_is_decided_in_this_method": false}, "notes_on_the_results": {"notes": ["They are fitted to E = −Σ J e·e over pairs of unit vectors, so a positive J favours parallel spins. There are 9 couplings, out to 7.3 Å, which take in those of longer bonds. Of the couplings, 5 are too small to tell from none, and taken as none. The fit has no separate term for one bond within that reach, at 7.27 Å, so its coupling is either missing or taken in by others. The fit misses the energies by 0.03 meV per spin, where those energies span 3.2 meV per spin. With only 7 of the couplings it misses by 0.06, so the others may be standing in for something else, and the results are rough.", "All of one atom's couplings add up to: Cr +3.04 meV.", "Cooled in UppASD, the model ends in another collinear order, 0.12 meV per spin below this order. That gain is 7.4% of the cooled state's energy. In that state the Cr–Cr pairs at 5.01 Å that are parallel in this order have a mean cosine of −1.00.", "In a classical Monte Carlo (UppASD) the cooled state orders at 3.2 K, against 13 K in mean field. Since that state isn't the collinear order that was calculated, neither of its temperatures is given as a value.", "The remaining notes are on the crystal's structure and ground state.", "The lowest calculated mixture of competing phases rests on the fitted energy of Cr, with which that metal's compounds are usually off by 0.1 eV for each of its atoms, and seldom by over 0.3. Alloys and other metal-rich compounds of Cr are left out in r²SCAN+U, and one of them might lower the mixture.", "The magnetic order is undecided, since the lowest states are too close to rank with confidence.", "The gap depends on the order: in r²SCAN+U and on the same k-points, another state, with opposed spins and no net moment, has a gap that is 0.15 eV wider."]}, "run_times": {"this_property": ["r²SCAN+U single point, 20 runs (spin-polarised): from 11 s (28 atoms, 24 k-points) to 38 s (56 atoms, 16 k-points) on 16 vCPUs (AMD EPYC), summing to 7.5 min.", "UppASD, classical Heisenberg Monte Carlo temperature scan with the model's ground state (4 spins and 12 couplings per cell, supercells of some thousands of spins): 39 s on 16 vCPUs (AMD EPYC).", "Together these used 2.2 vCPU-hours."]}}